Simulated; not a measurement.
{"formula": "Ca6HfO8", "space_group": "Fm-3m", "property": "phonon spectrum", "method": {"name": "harmonic phonons by finite displacements in r²SCAN", "program": "The DFT code for the forces and phonopy 4.13 for the interpolation, with our own scripts for the force constants and sums", "known_error": "In our tests of r²SCAN on insulators without moments, the highest optical frequency at Γ, without any longitudinal shift, was typically 1.3% from the measured one (91 crystals) and the entropy at 298 K 1.2% (62), with nine in ten within about 6 and 4%, but one soft polar mode was 30% too low."}, "notes": ["The force constants are from frozen waves at 6 distinct wavevectors, on a superlattice that is at least 19 Å across.", "The LO–TO splitting is from Born charges and ε∞ found by perturbation theory with r²SCAN.", "The sums over the modes are given whether or not the crystal survives to each temperature, and leave out anharmonicity and thermal expansion.", "An instability between the calculated wavevectors could be missed, as could a weak one to a uniform strain.", "The Debye temperature is that of a Debye spectrum with the same mean frequency, and can lie far from the usual one, which rests on the sound waves.", "The dispersion's lines are in the reciprocal axes of the conventional cell, and run from Γ up to the wave that doubles the primitive cell. A point with * is interpolated, which is least sure for the lowest branches, and can make a real mode imaginary. At ζ = 0 the longitudinal modes have their shift for that direction.", "The values leave out spin–orbit coupling.", "The remaining notes are on the crystal's structure and ground state.", "The gap in r²SCAN is typically 20 to 30% too narrow, by our tests."], "values": {"has_imaginary_modes": false, "highest_frequency_cm-1": 621, "optical_frequencies_at_gamma_cm-1": [122, 122, 122, 147, 147, 147, 197, 197, 216, 216, 216, 272, 272, 272, 291, 291, 291, 299, 299, 299, 307, 307, 307, 327, 327, 327, 341, 341, 341, 383, 383, 383, 389, 448, 448, 448, 458, 458, 492, 492, 492, 617], "frequencies_at_zone_boundary_cm-1": {"L": [88, 88, 124, 143, 143, 145, 148, 148, 195, 215, 220, 220, 241, 241, 253, 253, 264, 288, 288, 291, 296, 296, 313, 317, 317, 319, 325, 325, 330, 338, 338, 339, 375, 420, 420, 435, 435, 436, 436, 452, 482, 482, 521, 568, 621], "X": [112, 112, 119, 119, 133, 147, 175, 175, 193, 219, 219, 231, 233, 241, 255, 269, 269, 273, 273, 289, 289, 299, 315, 317, 317, 318, 322, 322, 335, 335, 340, 358, 389, 389, 422, 432, 433, 433, 453, 481, 481, 486, 500, 536, 621]}, "dispersion_cm-1": {"(ζ, 0, 0)": {"ζ = 0": [0, 0, 0, 122, 122, 122, 147, 147, 147, 197, 197, 216, 216, 216, 272, 272, 275, 291, 291, 299, 299, 299, 307, 307, 307, 321, 327, 327, 341, 341, 341, 377, 383, 383, 389, 435, 448, 448, 458, 458, 492, 492, 492, 588, 617], "ζ = 1/2": [69, 69, 109, 129, 133, 133, 150, 150, 176, 195, 211, 224, 224, 228, 263, 263, 276, 287, 287, 297, 297, 299, 313, 313, 323, 325, 325, 334, 339, 339, 340, 356, 379, 379, 395, 433, 440, 440, 456, 475, 490, 490, 492, 568, 620], "ζ = 1": [112, 112, 119, 119, 133, 147, 175, 175, 193, 219, 219, 231, 233, 241, 255, 269, 269, 273, 273, 289, 289, 299, 315, 317, 317, 318, 322, 322, 335, 335, 340, 358, 389, 389, 422, 432, 433, 433, 453, 481, 481, 486, 500, 536, 621]}, "(ζ, ζ, 0)": {"ζ = 0": [0, 0, 0, 122, 122, 122, 147, 147, 147, 197, 197, 216, 216, 216, 272, 272, 275, 291, 291, 299, 299, 299, 307, 307, 307, 321, 327, 327, 341, 341, 341, 377, 383, 383, 389, 435, 448, 448, 458, 458, 492, 492, 492, 588, 617], "ζ = 1/2": [87, 100, 127, 131, 132, 149, 154, 158, 187, 201, 211, 217, 240, 249, 250, 254, 282, 283, 289, 292, 297, 297, 312, 315, 319, 321, 324, 326, 334, 336, 340, 342, 379, 408, 409, 429, 437, 439, 453, 453, 478, 496, 510, 563, 621], "ζ = 1": [112, 112, 119, 119, 133, 147, 175, 175, 193, 219, 219, 231, 233, 241, 255, 269, 269, 273, 273, 289, 289, 299, 315, 317, 317, 318, 322, 322, 335, 335, 340, 358, 389, 389, 422, 432, 433, 433, 453, 481, 481, 486, 500, 536, 621]}, "(ζ, ζ, ζ)": {"ζ = 0": [0, 0, 0, 122, 122, 122, 147, 147, 147, 197, 197, 216, 216, 216, 272, 272, 275, 291, 291, 299, 299, 299, 307, 307, 307, 321, 327, 327, 341, 341, 341, 377, 383, 383, 389, 435, 448, 448, 458, 458, 492, 492, 492, 588, 617], "ζ = 1/4*": [59, 59, 101, 123, 134, 134, 150, 150, 162, 202, 202, 215, 229, 229, 265, 265, 279, 289, 289, 294, 300, 300, 311, 315, 315, 315, 331, 331, 340, 340, 340, 362, 375, 389, 389, 436, 436, 442, 463, 463, 483, 483, 506, 580, 620], "ζ = 1/2": [88, 88, 124, 143, 143, 145, 148, 148, 195, 215, 220, 220, 241, 241, 253, 253, 264, 288, 288, 291, 296, 296, 313, 317, 317, 319, 325, 325, 330, 338, 338, 339, 375, 420, 420, 435, 435, 436, 436, 452, 482, 482, 521, 568, 621]}}, "density_of_states": {"bin_width_cm-1": 40, "percent_of_modes": [0, 1, 4, 12, 4, 8, 10, 18, 15, 4, 9, 6, 6, 1, 1, 2]}, "mean_frequency_cm-1": 309, "mean_frequency_by_element_cm-1": {"Ca": 234, "Hf": 164, "O": 384}, "debye_temperature_of_the_mean_frequency_K": 593, "widest_gap_cm-1": 29, "branch_groups": [{"branches": 43, "range_cm-1": [0, 521], "kinetic_energy_percent": {"O": 52, "Ca": 41}}, {"branches": 1, "range_cm-1": [536, 588], "kinetic_energy_percent": {"O": 83, "Ca": 13}}, {"branches": 1, "range_cm-1": [617, 621], "kinetic_energy_percent": {"O": 96}}], "zero_point_energy_meV_per_atom": 57.5, "vibrational_free_energy_meV_per_atom": {"50 K": 57, "100 K": 56, "200 K": 48, "298 K": 31, "600 K": -57, "1000 K": -232}, "vibrational_entropy_J_per_K_mol_atoms": {"50 K": 0.7, "100 K": 3.9, "200 K": 12.4, "298 K": 19.9, "600 K": 35.5, "1000 K": 47.8}, "isochoric_heat_capacity_J_per_K_mol_atoms": {"50 K": 2.1, "100 K": 7.8, "200 K": 16.7, "298 K": 20.5, "600 K": 23.7, "1000 K": 24.5}, "isochoric_specific_heat_at_298_K_J_per_g_K": 0.561, "mean_on_site_force_constant_N_per_m": {"Ca": 147, "Hf": 399, "O": 149}, "rms_displacement_along_one_axis_at_298_K_Å": {"Ca": 0.075, "Hf": 0.057, "O": 0.075}, "rms_displacement_along_one_axis_at_0_K_Å": {"Ca": 0.046, "Hf": 0.027, "O": 0.055}}, "structure": {"cell": {"a": 9.529}, "sites": [["Ca", "24d", 0, 0.25, 0.25], ["Hf", "4a", 0, 0, 0], ["O", "8c", 0.25, 0.25, 0.25], ["O", "24e", 0.2202, 0, 0]], "relaxed_in": "r²SCAN", "starting_structure": "a calculated one from the Materials Project"}, "ground_state": {"method": "r²SCAN", "program": "dft", "energy_above_hull_meV_per_atom": 12, "magnetic_order": "none"}, "notes_on_the_results": {"notes": ["The optical frequencies at Γ are without the shift of the longitudinal modes, which takes none above the highest.", "The zone's boundary is listed only where a wave doubles the cell. The softest mode there has 53% of its kinetic energy on Hf, 33% on Ca and 14% on O, and moves the atoms mostly across the wavevector."]}, "run_times": {"this_property": ["r²SCAN single point, 7 runs (15 atoms, 4×4×4 k-mesh): 8 to 33 s each on 4 vCPUs (AMD EPYC), summing to 2.5 min.", "r²SCAN single point, 27 runs: from 15 s (30 atoms, 32 k-points) to 40 s (60 atoms, 16 k-points) on 16 vCPUs (AMD EPYC), summing to 12 min.", "r²SCAN DFPT permittivity and Born charges with their ground state (15 atoms, 4×4×4 k-mesh, further k-points of its own for the field's response): 11 s on 16 vCPUs (AMD EPYC).", "phonopy, phonon spectrum and thermal properties from given force constants (15 atoms): 3 s on 4 vCPUs (AMD EPYC).", "phonopy, phonon density of states from given force constants (15 atoms): 3 s on 4 vCPUs (AMD EPYC).", "phonopy, phonon dispersion from given force constants (15 atoms): 2 s on 4 vCPUs (AMD EPYC).", "Together these used 3.5 vCPU-hours."]}}